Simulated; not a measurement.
{"material": "amorphous Sr₀.₉Hf₀.₁O₁.₁ on Ge", "family": "amorphous insulators on silicon, germanium and other cubic channels", "design": {"channel": "Ge", "host": "Sr", "guest": "Hf", "share": 0.1, "nitrogen": 0}, "what": "one periodic stack of amorphous Sr₀.₉Hf₀.₁O₁.₁ and Ge(001), with two interfaces", "formula": "Hf6Sr53Ge88O81", "method": "A stack is periodic, with two abrupt interfaces on Ge(001), and has no native oxide, interlayer, hydrogen or fixed charge. The insulator has just enough extra anions to take the electrons of the faces' cut bonds. The insulator was melted and quenched between the faces by the learned potential PET-MAD, with every mass set to 25 u, under restraints that keep the channel whole, its back bonds free of anions, the anions apart and the film unpolarised. Then r²SCAN relaxed it for up to about eight steps at one k-point, with the channel's inner planes held, and lined up the two sides by the potentials at their atoms. The insulator's edges are medians over 6 cells of the glass alone, which PET-MAD quenched and r²SCAN relaxed. They are from PBE0 with 1/ε∞ of exact exchange, in one snapshot of PET-MAD's zero-point and 300 K vibrations. The channel's edges are HSE06's at r²SCAN's lattice, with the valence edge raised as spin–orbit coupling raises r²SCAN's. The code is our DFT code, but for the channel's lattice and spin–orbit shift and the glass's ε∞, which are VASP's.", "check_against_measurements": {"summary": "This method failed its check, against internal photoemission from one group on 12 channels and photoemission from seven groups on silicon. Between channels, a change in the insulator's conduction edge over the channel's valence edge was 0.68 eV off (root mean square), where 0.5 was allowed and predicting no change gives 0.70. A change of insulator was 0.69 eV off for electrons, against 0.64, and 0.87 for holes, against 0.92. Without silica, both were about twice as far off as predicting no change. Against internal photoemission, the conduction edges of insulators other than silica lay 0.5 eV too low on silicon, on average, and 0.5 eV too high on germanium. Barriers for holes were 0.7 eV too high on average, and Al₂O₃'s and HfO₂'s on silicon 0.9 to 2.3 eV too high. Nine of the alloy channels weren't compared, SiGe among them. The channel's gap, which the barrier for electrons subtracts, is unchecked, as are the density, the permittivity and the bonds.", "properties": {}}, "caveats": ["The potential feels no long-range field, and it sets where the ions near the interface end up, and so the interface's dipole. Melting eight pairs again in r²SCAN moved their mean barriers by up to 0.7 eV, and the standard errors leave that out.", "A stack has a gap if r²SCAN gives it over 0.3 eV at its one k-point. The others are averaged in, and the mean is unsound if they are the majority.", "By our own rule, a cell is partly crystallised if its cations' strongest Bragg peak is over half a perfect crystal's. Glassy ones have 0.15 to 0.4 of it, and some lie between.", "The hybrid's gaps of these glasses can miss those of real films by about 2 eV either way. Silica's is 9.9 eV against a measured 8.9 (Afanas'ev and Stesmans, 2000)."], "this_stack": {"electron_barrier_ev": 2.35, "hole_barrier_ev": 1.379, "r2scan_gap_at_one_k_point_ev": 0.698}, "mean_of_all_stacks": {"electron_barrier_ev": 1.905, "hole_barrier_ev": 1.825, "percent_with_a_gap": 90.0}, "partly_crystallised": false, "strongest_bragg_peak_of_the_cations": 0.262, "mean_atom_of_the_channel_faces": {"bonds_to_insulator_anions": 2.0, "bonds_to_insulator_cations": 0.0, "bonds_along_the_face": 0.0, "share_with_under_four_bonds": 0.0}, "largest_force_left_ev_angstrom": 0.106, "quench_ps": 13.8, "structure_from_learned_potential": {"lattice_angstrom": [[11.361, 0.0, 0.0], [0.0, 11.361, 0.0], [0.0, 0.0, 37.18]], "sites_fractional": [["Ge", 0.975, 0.0063, 0.38], ["Ge", 0.2514, 0.267, 0.3867], ["Ge", 0.9918, 0.4867, 0.3841], ["Ge", 0.2554, 0.7911, 0.386], ["Ge", 0.4759, 0.9908, 0.3848], ["Ge", 0.7793, 0.2694, 0.3817], ["Ge", 0.4756, 0.4819, 0.38], ["Ge", 0.7693, 0.7756, 0.3854], ["Ge", 0.1237, 0.3765, 0.3446], ["Ge", 0.3691, 0.1319, 0.3464], ["Ge", 0.1209, 0.8895, 0.3445], ["Ge", 0.3648, 0.6365, 0.3477], ["Ge", 0.6261, 0.3752, 0.3448], ["Ge", 0.8681, 0.132, 0.3397], ["Ge", 0.6185, 0.8769, 0.3476], ["Ge", 0.8763, 0.6299, 0.3471], ["Ge", 0.0032, 0.2521, 0.305], ["Ge", 0.2513, 0.0059, 0.3063], ["Ge", 0.0018, 0.7516, 0.3073], ["Ge", 0.2493, 0.5037, 0.3072], ["Ge", 0.5005, 0.2491, 0.3068], ["Ge", 0.7427, 0.9973, 0.3061], ["Ge", 0.4995, 0.7493, 0.3078], ["Ge", 0.7512, 0.5041, 0.3074], ["Ge", 0.125, 0.125, 0.2674], ["Ge", 0.375, 0.375, 0.2674], ["Ge", 0.125, 0.625, 0.2674], ["Ge", 0.375, 0.875, 0.2674], ["Ge", 0.625, 0.125, 0.2674], ["Ge", 0.875, 0.375, 0.2674], ["Ge", 0.625, 0.625, 0.2674], ["Ge", 0.875, 0.875, 0.2674], ["Ge", 0.0, 0.0, 0.2292], ["Ge", 0.25, 0.25, 0.2292], ["Ge", 0.0, 0.5, 0.2292], ["Ge", 0.25, 0.75, 0.2292], ["Ge", 0.5, 0.0, 0.2292], ["Ge", 0.75, 0.25, 0.2292], ["Ge", 0.5, 0.5, 0.2292], ["Ge", 0.75, 0.75, 0.2292], ["Ge", 0.125, 0.375, 0.191], ["Ge", 0.375, 0.125, 0.191], ["Ge", 0.125, 0.875, 0.191], ["Ge", 0.375, 0.625, 0.191], ["Ge", 0.625, 0.375, 0.191], ["Ge", 0.875, 0.125, 0.191], ["Ge", 0.625, 0.875, 0.191], ["Ge", 0.875, 0.625, 0.191], ["Ge", 0.0, 0.25, 0.1528], ["Ge", 0.25, 0.0, 0.1528], ["Ge", 0.0, 0.75, 0.1528], ["Ge", 0.25, 0.5, 0.1528], ["Ge", 0.5, 0.25, 0.1528], ["Ge", 0.75, 0.0, 0.1528], ["Ge", 0.5, 0.75, 0.1528], ["Ge", 0.75, 0.5, 0.1528], ["Ge", 0.125, 0.125, 0.1146], ["Ge", 0.375, 0.375, 0.1146], ["Ge", 0.125, 0.625, 0.1146], ["Ge", 0.375, 0.875, 0.1146], ["Ge", 0.625, 0.125, 0.1146], ["Ge", 0.875, 0.375, 0.1146], ["Ge", 0.625, 0.625, 0.1146], ["Ge", 0.875, 0.875, 0.1146], ["Ge", 0.002, 0.9985, 0.0747], ["Ge", 0.249, 0.2528, 0.0764], ["Ge", 0.9971, 0.5062, 0.076], ["Ge", 0.2478, 0.7515, 0.0761], ["Ge", 0.5051, 0.9968, 0.0775], ["Ge", 0.7476, 0.2525, 0.0759], ["Ge", 0.4994, 0.5001, 0.0742], ["Ge", 0.752, 0.7491, 0.0749], ["Ge", 0.1307, 0.3878, 0.0397], ["Ge", 0.3778, 0.1224, 0.0421], ["Ge", 0.1255, 0.8714, 0.0354], ["Ge", 0.3708, 0.6292, 0.0371], ["Ge", 0.6256, 0.3753, 0.0349], ["Ge", 0.8789, 0.132, 0.0386], ["Ge", 0.6319, 0.8791, 0.0377], ["Ge", 0.8765, 0.6303, 0.0346], ["Ge", 0.9944, 0.2762, 0.0039], ["Ge", 0.2789, 0.9837, 0.0032], ["Ge", 0.0142, 0.7393, 0.9933], ["Ge", 0.2249, 0.5287, 0.9976], ["Ge", 0.505, 0.2253, 0.0006], ["Ge", 0.7411, 0.0246, 0.0002], ["Ge", 0.489, 0.7684, 0.0017], ["Ge", 0.7747, 0.4816, 0.9966], ["Sr", 0.0099, 0.7153, 0.8679], ["O", 0.0627, 0.2319, 0.9644], ["O", 0.6213, 0.1544, 0.7284], ["O", 0.2366, 0.0468, 0.9628], ["O", 0.3595, 0.8981, 0.404], ["O", 0.5509, 0.4571, 0.7048], ["O", 0.7204, 0.0345, 0.8077], ["Sr", 0.1931, 0.4643, 0.5561], ["O", 0.8219, 0.7792, 0.5797], ["O", 0.5391, 0.2424, 0.6549], ["Sr", 0.7584, 0.8324, 0.8318], ["O", 0.6281, 0.2177, 0.8665], ["Hf", 0.4166, 0.6641, 0.5305], ["Sr", 0.297, 0.272, 0.4955], ["O", 0.5859, 0.6303, 0.5316], ["O", 0.7416, 0.2061, 0.4226], ["Hf", 0.5165, 0.2859, 0.7086], ["O", 0.0503, 0.5187, 0.4267], ["O", 0.277, 0.3113, 0.8859], ["O", 0.9036, 0.3114, 0.8869], ["O", 0.6492, 0.9975, 0.5069], ["Sr", 0.6381, 0.944, 0.7532], ["Sr", 0.3264, 0.7674, 0.7193], ["Sr", 0.2812, 0.4192, 0.7418], ["O", 0.6211, 0.8982, 0.8935], ["Sr", 0.5726, 0.6462, 0.8605], ["Sr", 0.5461, 0.028, 0.8439], ["O", 0.2076, 0.2302, 0.4301], ["Sr", 0.7499, 0.4837, 0.6862], ["Sr", 0.9803, 0.723, 0.4452], ["Sr", 0.8613, 0.1541, 0.8434], ["O", 0.5007, 0.479, 0.8942], ["O", 0.557, 0.2769, 0.4934], ["O", 0.3651, 0.3764, 0.3981], ["O", 0.2069, 0.7143, 0.6705], ["O", 0.6524, 0.2209, 0.5635], ["O", 0.2833, 0.4834, 0.9568], ["Sr", 0.0229, 0.4101, 0.9256], ["Sr", 0.8626, 0.7094, 0.7386], ["Sr", 0.4218, 0.8584, 0.9173], ["Sr", 0.2179, 0.712, 0.6064], ["Hf", 0.1188, 0.0459, 0.6178], ["Sr", 0.1297, 0.6301, 0.7883], ["Sr", 0.4589, 0.9271, 0.4773], ["O", 0.422, 0.8372, 0.5454], ["O", 0.5267, 0.5051, 0.4237], ["Sr", 0.3665, 0.7913, 0.8101], ["O", 0.7882, 0.6679, 0.877], ["Hf", 0.0767, 0.5981, 0.6789], ["Sr", 0.9586, 0.367, 0.7461], ["Sr", 0.4648, 0.3381, 0.8469], ["Sr", 0.3405, 0.0708, 0.7474], ["O", 0.0493, 0.0977, 0.8188], ["Sr", 0.0288, 0.923, 0.7817], ["O", 0.3526, 0.2708, 0.5624], ["O", 0.846, 0.3044, 0.6903], ["O", 0.0984, 0.5334, 0.6277], ["O", 0.9692, 0.8021, 0.9527], ["Sr", 0.8554, 0.859, 0.6365], ["Sr", 0.5556, 0.5444, 0.7664], ["Sr", 0.2859, 0.5395, 0.8919], ["Hf", 0.6756, 0.17, 0.5152], ["O", 0.4321, 0.7138, 0.4755], ["O", 0.3484, 0.2446, 0.7034], ["O", 0.8673, 0.9169, 0.7271], ["O", 0.0863, 0.6526, 0.5554], ["O", 0.4011, 0.0721, 0.8976], ["Sr", 0.6174, 0.6198, 0.4668], ["O", 0.9024, 0.6457, 0.6687], ["Sr", 0.9871, 0.2268, 0.5538], ["O", 0.1518, 0.8159, 0.8281], ["O", 0.7854, 0.5166, 0.7496], ["Sr", 0.504, 0.0224, 0.661], ["Sr", 0.6725, 0.2585, 0.7866], ["O", 0.7082, 0.013, 0.6439], ["Sr", 0.817, 0.0971, 0.6956], ["O", 0.7901, 0.9938, 0.9567], ["O", 0.3784, 0.7235, 0.8725], ["Sr", 0.8308, 0.5221, 0.8147], ["Sr", 0.3187, 0.0481, 0.5565], ["Sr", 0.5399, 0.2593, 0.4315], ["O", 0.0954, 0.0337, 0.5642], ["O", 0.2954, 0.0402, 0.6264], ["O", 0.196, 0.9248, 0.7408], ["O", 0.1286, 0.4178, 0.785], ["O", 0.7541, 0.7306, 0.4305], ["O", 0.5939, 0.7635, 0.7999], ["Sr", 0.9227, 0.5774, 0.5933], ["Sr", 0.5088, 0.3966, 0.5507], ["O", 0.9831, 0.8874, 0.482], ["Sr", 0.0812, 0.3205, 0.8387], ["O", 0.3653, 0.5833, 0.5757], ["O", 0.3075, 0.0581, 0.4931], ["O", 0.4474, 0.2521, 0.9573], ["O", 0.386, 0.0088, 0.8069], ["Sr", 0.6447, 0.8349, 0.554], ["O", 0.8827, 0.8854, 0.3975], ["O", 0.6235, 0.1263, 0.988], ["O", 0.0664, 0.8708, 0.6206], ["O", 0.8783, 0.3636, 0.6001], ["O", 0.9974, 0.0802, 0.4208], ["O", 0.13, 0.2244, 0.6083], ["O", 0.1055, 0.4422, 0.7008], ["O", 0.4668, 0.9247, 0.7159], ["O", 0.1442, 0.1039, 0.9], ["O", 0.384, 0.8775, 0.9857], ["Sr", 0.0142, 0.3252, 0.6494], ["O", 0.4774, 0.3305, 0.7669], ["O", 0.8699, 0.3147, 0.8033], ["O", 0.3421, 0.6225, 0.7676], ["Sr", 0.6159, 0.1036, 0.9215], ["O", 0.0855, 0.5277, 0.8713], ["O", 0.8921, 0.3823, 0.9842], ["O", 0.9188, 0.7246, 0.8038], ["O", 0.1841, 0.7603, 0.4268], ["Hf", 0.2855, 0.1757, 0.92], ["Sr", 0.0217, 0.032, 0.9458], ["Sr", 0.0028, 0.8448, 0.5479], ["O", 0.8416, 0.1844, 0.4997], ["Sr", 0.501, 0.4864, 0.9553], ["Sr", 0.7197, 0.4087, 0.8885], ["Sr", 0.7248, 0.2235, 0.6222], ["O", 0.0014, 0.0735, 0.6586], ["O", 0.885, 0.3762, 0.3982], ["Sr", 0.3292, 0.2599, 0.63], ["Sr", 0.2125, 0.012, 0.8458], ["Sr", 0.8217, 0.0045, 0.4575], ["O", 0.7219, 0.519, 0.954], ["Sr", 0.0716, 0.8883, 0.6923], ["Sr", 0.1572, 0.9892, 0.4558], ["O", 0.5376, 0.7154, 0.9599], ["O", 0.5336, 0.0454, 0.4246], ["O", 0.1073, 0.6188, 0.9795], ["O", 0.348, 0.5021, 0.5061], ["Sr", 0.3008, 0.5731, 0.4485], ["O", 0.0989, 0.3259, 0.5099], ["Sr", 0.9905, 0.2907, 0.4556], ["O", 0.6297, 0.4681, 0.8256], ["O", 0.0623, 0.6853, 0.729], ["Sr", 0.7446, 0.7681, 0.9336]]}, "structure_after_r2scan": {"lattice_angstrom": [[11.361, 0.0, 0.0], [0.0, 11.361, 0.0], [0.0, 0.0, 37.18]], "sites_fractional": [["Ge", 0.9777, 0.9994, 0.3787], ["Ge", 0.2539, 0.2658, 0.3844], ["Ge", 0.9915, 0.4807, 0.3822], ["Ge", 0.2573, 0.7836, 0.3837], ["Ge", 0.4768, 0.9854, 0.3829], ["Ge", 0.7799, 0.2642, 0.38], ["Ge", 0.4802, 0.4758, 0.3782], ["Ge", 0.7703, 0.7719, 0.3833], ["Ge", 0.1244, 0.3734, 0.3431], ["Ge", 0.3697, 0.1277, 0.3456], ["Ge", 0.1238, 0.8853, 0.3433], ["Ge", 0.3689, 0.6313, 0.3468], ["Ge", 0.6278, 0.3708, 0.343], ["Ge", 0.8718, 0.1279, 0.3391], ["Ge", 0.62, 0.8748, 0.3463], ["Ge", 0.8774, 0.627, 0.346], ["Ge", 0.0028, 0.2506, 0.304], ["Ge", 0.2512, 0.0043, 0.3052], ["Ge", 0.0015, 0.7506, 0.3063], ["Ge", 0.2497, 0.5024, 0.3063], ["Ge", 0.499, 0.2468, 0.3058], ["Ge", 0.7437, 0.9969, 0.3053], ["Ge", 0.4997, 0.7481, 0.3067], ["Ge", 0.7516, 0.5026, 0.3063], ["Ge", 0.125, 0.125, 0.2674], ["Ge", 0.375, 0.375, 0.2674], ["Ge", 0.125, 0.625, 0.2674], ["Ge", 0.375, 0.875, 0.2674], ["Ge", 0.625, 0.125, 0.2674], ["Ge", 0.875, 0.375, 0.2674], ["Ge", 0.625, 0.625, 0.2674], ["Ge", 0.875, 0.875, 0.2674], ["Ge", 0.0, 0.0, 0.2292], ["Ge", 0.25, 0.25, 0.2292], ["Ge", 0.0, 0.5, 0.2292], ["Ge", 0.25, 0.75, 0.2292], ["Ge", 0.5, 0.0, 0.2292], ["Ge", 0.75, 0.25, 0.2292], ["Ge", 0.5, 0.5, 0.2292], ["Ge", 0.75, 0.75, 0.2292], ["Ge", 0.125, 0.375, 0.191], ["Ge", 0.375, 0.125, 0.191], ["Ge", 0.125, 0.875, 0.191], ["Ge", 0.375, 0.625, 0.191], ["Ge", 0.625, 0.375, 0.191], ["Ge", 0.875, 0.125, 0.191], ["Ge", 0.625, 0.875, 0.191], ["Ge", 0.875, 0.625, 0.191], ["Ge", 0.0, 0.25, 0.1528], ["Ge", 0.25, 0.0, 0.1528], ["Ge", 0.0, 0.75, 0.1528], ["Ge", 0.25, 0.5, 0.1528], ["Ge", 0.5, 0.25, 0.1528], ["Ge", 0.75, 0.0, 0.1528], ["Ge", 0.5, 0.75, 0.1528], ["Ge", 0.75, 0.5, 0.1528], ["Ge", 0.125, 0.125, 0.1146], ["Ge", 0.375, 0.375, 0.1146], ["Ge", 0.125, 0.625, 0.1146], ["Ge", 0.375, 0.875, 0.1146], ["Ge", 0.625, 0.125, 0.1146], ["Ge", 0.875, 0.375, 0.1146], ["Ge", 0.625, 0.625, 0.1146], ["Ge", 0.875, 0.875, 0.1146], ["Ge", 0.0017, 0.998, 0.0754], ["Ge", 0.2497, 0.2515, 0.0767], ["Ge", 0.999, 0.5032, 0.0761], ["Ge", 0.248, 0.7504, 0.0766], ["Ge", 0.5055, 0.9961, 0.0777], ["Ge", 0.7473, 0.251, 0.0761], ["Ge", 0.5004, 0.4983, 0.0747], ["Ge", 0.7523, 0.7476, 0.0754], ["Ge", 0.1291, 0.382, 0.039], ["Ge", 0.3764, 0.1195, 0.0421], ["Ge", 0.1241, 0.8696, 0.0361], ["Ge", 0.3702, 0.6256, 0.0381], ["Ge", 0.6235, 0.3708, 0.0348], ["Ge", 0.8759, 0.1275, 0.0389], ["Ge", 0.6302, 0.8753, 0.0377], ["Ge", 0.8753, 0.6249, 0.0353], ["Ge", 0.9905, 0.2699, 0.0039], ["Ge", 0.2788, 0.9786, 0.0038], ["Ge", 0.0135, 0.7335, 0.995], ["Ge", 0.2258, 0.5248, 0.9981], ["Ge", 0.5048, 0.2181, 0.0002], ["Ge", 0.739, 0.0194, 0.0001], ["Ge", 0.4866, 0.7638, 0.0022], ["Ge", 0.7741, 0.4766, 0.9967], ["Sr", 0.0056, 0.6973, 0.8638], ["O", 0.0549, 0.2194, 0.9648], ["O", 0.614, 0.1404, 0.7261], ["O", 0.2341, 0.0434, 0.9641], ["O", 0.3623, 0.8893, 0.4009], ["O", 0.5415, 0.4442, 0.7025], ["O", 0.7118, 0.0205, 0.8061], ["Sr", 0.1899, 0.4521, 0.5528], ["O", 0.821, 0.7683, 0.5766], ["O", 0.5342, 0.2296, 0.653], ["Sr", 0.7536, 0.8196, 0.8301], ["O", 0.6254, 0.2029, 0.865], ["Hf", 0.413, 0.6526, 0.5272], ["Sr", 0.2961, 0.2586, 0.4936], ["O", 0.5825, 0.6211, 0.5286], ["O", 0.7439, 0.1993, 0.4205], ["Hf", 0.5087, 0.2732, 0.7066], ["O", 0.0528, 0.5117, 0.4242], ["O", 0.2744, 0.2971, 0.8869], ["O", 0.8986, 0.2915, 0.8864], ["O", 0.6491, 0.9838, 0.5049], ["Sr", 0.6341, 0.931, 0.7512], ["Sr", 0.3203, 0.7547, 0.7171], ["Sr", 0.2697, 0.4049, 0.7393], ["O", 0.6202, 0.884, 0.8931], ["Sr", 0.5687, 0.6313, 0.8588], ["Sr", 0.5398, 0.0115, 0.843], ["O", 0.2075, 0.2295, 0.4273], ["Sr", 0.7388, 0.4729, 0.6829], ["Sr", 0.9779, 0.7102, 0.4435], ["Sr", 0.8516, 0.1413, 0.8415], ["O", 0.5005, 0.4649, 0.8943], ["O", 0.5554, 0.2629, 0.4911], ["O", 0.3666, 0.3748, 0.3955], ["O", 0.2025, 0.6996, 0.6681], ["O", 0.6445, 0.206, 0.5615], ["O", 0.2849, 0.4789, 0.9577], ["Sr", 0.02, 0.3913, 0.9235], ["Sr", 0.8541, 0.7, 0.7348], ["Sr", 0.4213, 0.8444, 0.9168], ["Sr", 0.2127, 0.6966, 0.6041], ["Hf", 0.1157, 0.0333, 0.6147], ["Sr", 0.1209, 0.6211, 0.7837], ["Sr", 0.4605, 0.9152, 0.4751], ["O", 0.4192, 0.8257, 0.5414], ["O", 0.5394, 0.4903, 0.421], ["Sr", 0.3613, 0.7755, 0.8088], ["O", 0.7843, 0.6526, 0.8751], ["Hf", 0.0684, 0.588, 0.6762], ["Sr", 0.9459, 0.3554, 0.7431], ["Sr", 0.4602, 0.3233, 0.8476], ["Sr", 0.3382, 0.0563, 0.7456], ["O", 0.0392, 0.0851, 0.8174], ["Sr", 0.0212, 0.9127, 0.7789], ["O", 0.3483, 0.2592, 0.5589], ["O", 0.8364, 0.293, 0.6861], ["O", 0.0901, 0.5221, 0.6252], ["O", 0.9644, 0.7938, 0.9547], ["Sr", 0.8535, 0.8503, 0.6335], ["Sr", 0.5446, 0.528, 0.7641], ["Sr", 0.2828, 0.5253, 0.8919], ["Hf", 0.6726, 0.1566, 0.5136], ["O", 0.4268, 0.7015, 0.4718], ["O", 0.3411, 0.2305, 0.7007], ["O", 0.8611, 0.9083, 0.7256], ["O", 0.0821, 0.6385, 0.5519], ["O", 0.4037, 0.0582, 0.8982], ["Sr", 0.6158, 0.6136, 0.4643], ["O", 0.8947, 0.6366, 0.6658], ["Sr", 0.9847, 0.2157, 0.552], ["O", 0.1457, 0.8025, 0.8257], ["O", 0.7755, 0.5055, 0.7461], ["Sr", 0.4984, 0.0113, 0.6592], ["Sr", 0.6621, 0.242, 0.7849], ["O", 0.7015, 0.9999, 0.6405], ["Sr", 0.8103, 0.0847, 0.6926], ["O", 0.7875, 0.9843, 0.9571], ["O", 0.3759, 0.7092, 0.8721], ["Sr", 0.818, 0.5123, 0.81], ["Sr", 0.3196, 0.0343, 0.5541], ["Sr", 0.542, 0.254, 0.4297], ["O", 0.0956, 0.0232, 0.5609], ["O", 0.2922, 0.0274, 0.6232], ["O", 0.1897, 0.915, 0.7385], ["O", 0.113, 0.4102, 0.782], ["O", 0.7522, 0.7267, 0.4281], ["O", 0.5876, 0.7493, 0.7997], ["Sr", 0.9171, 0.5665, 0.5902], ["Sr", 0.5055, 0.3847, 0.548], ["O", 0.9825, 0.8746, 0.4796], ["Sr", 0.0694, 0.3109, 0.8355], ["O", 0.3626, 0.5722, 0.5723], ["O", 0.3083, 0.0451, 0.4902], ["O", 0.4449, 0.2444, 0.9575], ["O", 0.3793, 0.9927, 0.8059], ["Sr", 0.6406, 0.8246, 0.5533], ["O", 0.8844, 0.8792, 0.3951], ["O", 0.6224, 0.1203, 0.9873], ["O", 0.0654, 0.8571, 0.6165], ["O", 0.8744, 0.3518, 0.596], ["O", 0.0014, 0.0698, 0.4197], ["O", 0.1265, 0.2118, 0.6066], ["O", 0.0937, 0.4329, 0.6988], ["O", 0.4631, 0.9088, 0.714], ["O", 0.1463, 0.083, 0.9002], ["O", 0.3833, 0.8736, 0.9858], ["Sr", 0.0075, 0.3161, 0.6463], ["O", 0.4687, 0.3151, 0.7638], ["O", 0.8598, 0.3053, 0.8019], ["O", 0.334, 0.6092, 0.7652], ["Sr", 0.6148, 0.0899, 0.9204], ["O", 0.0828, 0.5105, 0.8713], ["O", 0.8908, 0.3774, 0.9843], ["O", 0.9115, 0.7114, 0.8008], ["O", 0.1824, 0.7514, 0.4236], ["Hf", 0.285, 0.1596, 0.9198], ["Sr", 0.0177, 0.0208, 0.9454], ["Sr", 0.0023, 0.8332, 0.546], ["O", 0.8387, 0.1725, 0.4983], ["Sr", 0.5012, 0.4772, 0.9549], ["Sr", 0.7179, 0.3948, 0.8854], ["Sr", 0.7198, 0.2119, 0.62], ["O", 0.992, 0.0558, 0.6543], ["O", 0.8844, 0.3719, 0.396], ["Sr", 0.326, 0.2476, 0.6273], ["Sr", 0.2037, 0.9996, 0.8437], ["Sr", 0.8227, 0.9931, 0.4571], ["O", 0.7218, 0.5152, 0.9543], ["Sr", 0.0683, 0.8773, 0.6896], ["Sr", 0.157, 0.9708, 0.4549], ["O", 0.5349, 0.7073, 0.9609], ["O", 0.535, 0.0388, 0.4225], ["O", 0.1111, 0.618, 0.9809], ["O", 0.3456, 0.4896, 0.503], ["Sr", 0.2933, 0.5599, 0.446], ["O", 0.0973, 0.3127, 0.5068], ["Sr", 0.9905, 0.2784, 0.4536], ["O", 0.6198, 0.4527, 0.8238], ["O", 0.054, 0.6797, 0.7255], ["Sr", 0.7433, 0.7518, 0.9324]]}, "definitions": "The barrier for holes is the channel's valence edge less the insulator's, and that for electrons is the insulator's conduction edge less the channel's. By our own rule, the glass's valence edge passes over one filled level for every 20 anions, which in oxides usually puts it 0.2 to 0.7 eV under the highest, and with nitrogen can put it further. Its conduction edge passes over up to as many empty levels that are spread over fewer than ten atoms.", "run_times": ["r²SCAN and HSE06 on the channel's crystal in our DFT code (8 atoms): 44 s on 16 vCPUs (Intel Xeon).", "melt, quench and vibrations of the glass with PET-MAD, 6 runs (101 atoms): 1,676 to 2,300 s each on 4 vCPUs (AMD EPYC).", "r²SCAN relaxation of the glass in our DFT code, 6 runs (101 atoms): 177 to 841 s each on 16 vCPUs (AMD EPYC, Intel Xeon).", "levels of the glass in our DFT code, once with HSE06 and twice with dielectric-dependent PBE0, 6 runs (101 atoms): 343 to 784 s each on 16 vCPUs (AMD EPYC).", "melt and quench of the insulator on the channel with PET-MAD, 10 runs (228 atoms): 1,097 to 1,557 s each on 16 vCPUs (AMD EPYC).", "r²SCAN relaxation of the stack in our DFT code, 10 runs (228 atoms): 439 to 788 s each on 16 vCPUs (AMD EPYC, Intel Xeon)."]}